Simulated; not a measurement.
{"material": "amorphous SiO₂/largely crystalline HfO₂ with an oxide layer of 75% Nb and 25% Dy", "family": "dipole layers between amorphous silica and largely crystalline hafnia", "design": {"dopant": "Dy", "codopant": "Nb", "share": 75}, "added_cations_1e14_per_cm2": {"Dy": 1.81, "Nb": 5.44}, "method": "Learned potentials made this structure. NEP89 quenched the two films, and PET-MAD relaxed them, and then, with every mass set to 25 u, melted the middle of the stack at 5000 K, held it at 3200 K for 4.5 ps, cooled it to 1400 K in 9 ps and then to 100 K, and relaxed it. r²SCAN in our DFT code at 500 eV (PAW, Γ point, dipole correction) then relaxed it for up to 12 steps, towards 0.12 eV/Å. Atoms tagged 0 stayed where the potentials put them, and those tagged 2 moved as one body. The undoped stacks' and crystalline oxides' values were calculated beforehand in our DFT code, with the same PAW files. A threshold shift is the vacuum step of a blank, which is the same stack with a layer of HfO₂, less this stack's. The learned potential is poor for open 4f shells, so it melted Y in place of Dy, and only the DFT relaxation tells the two apart. There Dy is trivalent, with its 4f electrons held in the core, so their levels are left out of the gap.", "check_against_measurements": "This method missed its check: for six elements, differences between mean shifts were 0.32 V off, where 0.25 was allowed and predicting no change gives 0.44. That supports a large change's direction, and not its size. The other quantities are unchecked. Measured with Dy alone, in other stacks: about −0.25 V from a 1 nm cap, of which an unknown share reached the interface (Van Elshocht et al., Journal of Vacuum Science and Technology B 27, 209, 2009). No measured shift was compared for Nb.", "limits": "There is no silicon channel, gate metal or fixed charge, and the layer was put at the interface by hand. The potentials have no explicit long-range electrostatics. PET-MAD's energies favour large dipoles more than r²SCAN's do, so it probably exaggerates differences between layers. The slab's free faces can set its gap. The melt's height is fixed by an assumed volume for each oxide, which the added thickness mostly repeats.", "note": "This is one small glass. Its step scatters from glass to glass by 0.6 to 1.2 V, depending on the layer, so only the mean of many is a prediction. A state's shares are as our DFT code divides it among the atoms, and another division would give other shares.", "caution": "Some of these results are doubtful; see the notes after them.", "zero_of_the_shifts": "The blank only adds HfO₂ to HfO₂, which should shift nothing, yet its vacuum step lies 0.26 ± 0.05 V from that of the stack with no layer, for an unknown cause. So the zero of these shifts is unsure by about that much, and those from the blank were mostly more negative than the measured ones. This layer's mean shift is negative from the blank and positive from the stack with no layer, so the calculation doesn't show which way it moves a threshold.", "threshold_shift_of_all_cells_V": {"mean": -0.151, "standard_error": 0.07, "cells": 128, "mean_from_the_stack_with_no_layer": 0.113}, "r2SCAN": {"vacuum_step_hafnia_less_silica_eV": -1.17, "slab_gap_eV": 2.828, "highest_filled_state_shares": {"Si": 0.0, "O": 0.95, "Hf": 0.05, "Dy": 0.0, "Nb": 0.0}, "lowest_empty_state_shares": {"Si": 0.03, "O": 0.33, "Hf": 0.0, "Dy": 0.0, "Nb": 0.64}, "threshold_shift_V": -0.614, "largest_force_left_eV_per_angstrom": 0.119, "dopants": {"Dy": {"effective_coordination_number": 5.99, "oxygen_bond_angstrom": 2.284, "share_of_its_oxygens_on_Si": 0.46, "share_of_its_oxygens_on_Hf": 0.23}, "Nb": {"effective_coordination_number": 4.82, "oxygen_bond_angstrom": 1.93, "share_of_its_oxygens_on_Si": 0.44, "share_of_its_oxygens_on_Hf": 0.33}}, "Si_O_Si_bridges": 41, "oxygens_on_one_Si": 14, "O_O_bonds": 0}, "structure_from_the_learned_potentials": {"cell_angstrom": [10.5, 10.5, 30.0], "elements": "Si Si Si O O Si O Si O O O O O Si O Si O Si O O O Si O O Si O O O O O Si Si Si O Si Si O Si O O O O Si O Si O O O O O Si Si O O O Si Si O O O Si O O Si O O O O O O O O O O Hf O Hf Hf Hf O O Hf O O O O O O Hf Hf O Hf Hf O O Hf Hf O O Hf Hf Hf O O O Hf O Hf O Hf Hf O O O O O Hf O O Hf O O O O O O O O O O Hf O O O O O Hf O O Hf O O O Hf O Dy O Nb Dy Nb O O O Nb O O O O O O Nb O O O O Nb O O O Nb", "tags": "01111111100001010101110111110010001100111110011111000000000100001001011121112222112112211221212212122121211122121112112211112121121122212122222111111111111111111111111111", "positions_angstrom": [[6.223, 4.49, 6.738], [6.9, 5.364, 11.871], [7.5, 3.299, 9.58], [5.944, 3.442, 14.848], [6.234, 8.394, 13.66], [1.217, 5.824, 10.968], [0.444, 7.29, 11.009], [10.497, 0.11, 13.183], [8.704, 7.205, 15.135], [4.187, 0.811, 6.087], [7.568, 8.087, 6.189], [6.368, 3.982, 8.265], [7.666, 4.291, 5.99], [5.731, 3.653, 16.48], [9.73, 7.758, 7.67], [3.835, 1.988, 11.735], [4.166, 2.169, 8.281], [10.23, 2.621, 14.828], [9.373, 4.705, 7.924], [9.026, 10.286, 13.659], [3.019, 3.365, 11.357], [3.487, 7.542, 11.45], [4.89, 8.663, 6.542], [2.644, 1.48, 12.745], [1.262, 0.387, 15.816], [7.065, 6.746, 11.03], [6.761, 9.494, 10.698], [5.135, 2.429, 12.607], [3.679, 10.112, 8.38], [10.27, 10.38, 7.397], [7.352, 0.052, 9.588], [9.988, 9.17, 8.411], [6.169, 7.696, 6.998], [6.127, 0.39, 8.562], [6.334, 7.97, 10.238], [5.04, 3.764, 13.537], [9.416, 6.224, 5.64], [9.2, 7.764, 6.135], [9.15, 3.427, 9.86], [0.974, 4.804, 12.242], [3.668, 7.386, 13.048], [0.32, 9.974, 11.682], [1.034, 8.828, 10.718], [8.571, 9.499, 9.088], [10.389, 3.931, 8.936], [4.801, 7.783, 10.623], [7.558, 1.653, 9.955], [6.909, 4.119, 10.836], [2.781, 6.201, 10.902], [10.452, 1.436, 15.919], [9.216, 4.729, 6.294], [3.746, 9.859, 6.76], [6.428, 7.874, 8.621], [5.076, 3.48, 6.132], [2.205, 9.547, 6.22], [0.645, 10.102, 6.064], [0.906, 2.618, 6.395], [0.977, 9.071, 9.031], [0.717, 1.18, 5.592], [5.505, 5.094, 12.727], [3.995, 2.358, 6.661], [5.842, 6.102, 6.699], [2.51, 2.918, 6.269], [4.596, 0.791, 9.043], [4.323, 0.963, 10.613], [0.59, 2.769, 8.015], [10.373, 3.712, 5.718], [2.569, 8.844, 11.168], [10.183, 8.895, 5.369], [6.939, 3.597, 17.518], [8.937, 3.531, 14.907], [8.018, 5.362, 13.047], [9.742, 4.594, 22.809], [4.303, 9.949, 17.323], [8.062, 4.62, 18.898], [4.489, 8.549, 20.884], [0.993, 0.459, 23.102], [6.242, 8.368, 24.199], [2.738, 3.121, 24.201], [6.242, 9.842, 22.81], [4.51, 3.168, 20.327], [9.687, 1.988, 20.449], [6.241, 1.869, 22.616], [0.882, 0.758, 20.936], [4.583, 4.811, 16.815], [4.49, 1.825, 24.574], [0.992, 1.83, 24.574], [4.505, 0.709, 21.024], [6.112, 2.082, 20.55], [9.741, 3.123, 24.201], [2.743, 9.844, 22.815], [9.918, 7.384, 20.542], [6.238, 3.12, 24.201], [0.512, 7.448, 16.095], [0.992, 7.078, 24.575], [9.745, 8.372, 24.203], [4.485, 9.946, 19.4], [2.742, 1.872, 22.616], [8.42, 8.841, 17.286], [4.491, 0.458, 23.101], [4.489, 5.706, 23.094], [7.828, 9.944, 19.117], [6.245, 7.118, 22.612], [4.538, 6.034, 20.972], [7.987, 1.825, 24.572], [1.052, 9.992, 19.296], [0.933, 3.255, 20.816], [2.739, 2.232, 20.444], [7.992, 7.075, 24.568], [0.991, 5.711, 23.098], [6.24, 7.187, 20.483], [0.988, 4.272, 24.628], [9.64, 6.021, 19.013], [2.244, 3.279, 18.64], [8.922, 5.415, 16.864], [4.49, 4.266, 24.622], [0.839, 4.591, 19.267], [1.156, 5.98, 20.8], [9.748, 1.874, 22.617], [2.742, 8.37, 24.201], [6.543, 5.658, 15.726], [6.196, 0.732, 19.016], [2.674, 8.683, 19.002], [8.228, 8.477, 20.41], [7.99, 4.267, 24.623], [7.891, 5.92, 20.908], [9.744, 9.844, 22.814], [0.113, 8.157, 18.598], [7.776, 3.216, 20.33], [6.241, 4.592, 22.809], [2.95, 7.308, 20.56], [7.993, 0.694, 20.939], [4.493, 7.073, 24.568], [2.74, 7.121, 22.614], [9.752, 7.124, 22.615], [2.746, 0.677, 19.173], [7.99, 5.706, 23.096], [1.014, 8.59, 20.865], [2.738, 4.594, 22.812], [7.991, 0.456, 23.101], [4.494, 9.515, 24.626], [7.99, 9.516, 24.627], [0.994, 9.52, 24.631], [2.164, 7.61, 17.276], [1.066, 3.598, 14.859], [2.668, 3.634, 16.577], [1.069, 10.174, 14.343], [1.874, 3.271, 12.989], [7.724, 9.282, 15.038], [4.579, 0.606, 16.005], [9.764, 3.399, 18.852], [3.451, 3.894, 14.026], [6.342, 0.429, 15.605], [5.295, 6.642, 17.238], [3.566, 7.208, 15.91], [0.886, 4.932, 9.666], [2.563, 1.386, 15.837], [0.113, 1.902, 13.3], [6.574, 6.122, 18.607], [5.861, 8.078, 16.163], [4.63, 8.201, 14.46], [4.673, 2.414, 16.774], [3.978, 9.92, 14.535], [1.672, 5.693, 17.716], [9.686, 0.449, 19.001], [8.173, 5.41, 14.987], [6.133, 8.679, 19.019], [3.951, 6.832, 18.495], [1.362, 9.829, 17.028], [9.554, 7.259, 17.16]]}, "structure_after_r2SCAN": {"cell_angstrom": [10.5, 10.5, 30.0], "elements": "Si Si Si O O Si O Si O O O O O Si O Si O Si O O O Si O O Si O O O O O Si Si Si O Si Si O Si O O O O Si O Si O O O O O Si Si O O O Si Si O O O Si O O Si O O O O O O O O O O Hf O Hf Hf Hf O O Hf O O O O O O Hf Hf O Hf Hf O O Hf Hf O O Hf Hf Hf O O O Hf O Hf O Hf Hf O O O O O Hf O O Hf O O O O O O O O O O Hf O O O O O Hf O O Hf O O O Hf O Dy O Nb Dy Nb O O O Nb O O O O O O Nb O O O O Nb O O O Nb", "tags": "01111111100001010101110111110010001100111110011111000000000100001001011121112222112112211221212212122121211122121112112211112121121122212122222111111111111111111111111111", "positions_angstrom": [[6.223, 4.49, 6.738], [6.972, 5.379, 11.812], [7.503, 3.303, 9.555], [6.036, 3.394, 14.774], [6.346, 8.38, 13.454], [1.242, 5.858, 10.922], [0.46, 7.312, 10.999], [10.571, 0.165, 13.07], [8.867, 7.21, 14.95], [4.187, 0.811, 6.087], [7.568, 8.087, 6.189], [6.368, 3.982, 8.265], [7.666, 4.291, 5.99], [5.852, 3.573, 16.407], [9.73, 7.758, 7.67], [3.902, 2.038, 11.685], [4.166, 2.169, 8.281], [10.316, 2.617, 14.737], [9.373, 4.705, 7.924], [9.116, 10.332, 13.563], [3.092, 3.414, 11.299], [3.504, 7.551, 11.382], [4.89, 8.663, 6.542], [2.719, 1.543, 12.7], [1.405, 0.393, 15.64], [7.111, 6.771, 10.992], [6.776, 9.513, 10.696], [5.213, 2.472, 12.533], [3.679, 10.112, 8.38], [10.27, 10.38, 7.397], [7.357, 0.06, 9.579], [9.988, 9.17, 8.411], [6.169, 7.696, 6.998], [6.127, 0.39, 8.562], [6.359, 7.991, 10.23], [5.134, 3.787, 13.488], [9.416, 6.224, 5.64], [9.2, 7.764, 6.135], [9.154, 3.425, 9.856], [1.056, 4.863, 12.218], [3.709, 7.33, 12.963], [0.349, 10.036, 11.571], [1.061, 8.841, 10.692], [8.571, 9.499, 9.088], [10.389, 3.931, 8.936], [4.825, 7.819, 10.583], [7.56, 1.661, 9.925], [6.898, 4.138, 10.784], [2.794, 6.243, 10.768], [10.582, 1.417, 15.796], [9.216, 4.729, 6.294], [3.746, 9.859, 6.76], [6.428, 7.874, 8.621], [5.076, 3.48, 6.132], [2.205, 9.547, 6.22], [0.645, 10.102, 6.064], [0.906, 2.618, 6.395], [0.977, 9.071, 9.031], [0.717, 1.18, 5.592], [5.61, 5.134, 12.722], [3.995, 2.358, 6.661], [5.842, 6.102, 6.699], [2.51, 2.918, 6.269], [4.596, 0.791, 9.043], [4.348, 0.955, 10.607], [0.59, 2.769, 8.015], [10.373, 3.712, 5.718], [2.588, 8.861, 11.157], [10.183, 8.895, 5.369], [7.088, 3.56, 17.401], [9.009, 3.498, 14.807], [8.173, 5.315, 12.889], [9.938, 4.556, 22.557], [4.417, 9.889, 17.084], [8.251, 4.613, 18.74], [4.681, 8.52, 20.641], [1.189, 0.421, 22.85], [6.438, 8.33, 23.947], [2.934, 3.083, 23.949], [6.438, 9.803, 22.557], [4.702, 3.14, 20.082], [9.872, 1.962, 20.21], [6.438, 1.831, 22.364], [1.084, 0.753, 20.688], [4.766, 4.793, 16.692], [4.686, 1.786, 24.322], [1.188, 1.791, 24.322], [4.705, 0.68, 20.772], [6.3, 2.052, 20.297], [9.938, 3.085, 23.949], [2.939, 9.806, 22.563], [10.127, 7.384, 20.306], [6.435, 3.082, 23.948], [0.705, 7.377, 15.885], [1.188, 7.039, 24.322], [9.941, 8.334, 23.951], [4.669, 9.914, 19.156], [2.938, 1.834, 22.364], [8.601, 8.833, 17.066], [4.688, 0.42, 22.848], [4.686, 5.668, 22.842], [8.014, 9.922, 18.88], [6.441, 7.08, 22.36], [4.745, 6.001, 20.722], [8.184, 1.787, 24.32], [1.239, 9.981, 19.059], [1.111, 3.247, 20.608], [2.929, 2.202, 20.209], [8.189, 7.037, 24.316], [1.187, 5.673, 22.846], [6.436, 7.172, 20.24], [1.184, 4.234, 24.375], [9.847, 6.006, 18.784], [2.408, 3.239, 18.442], [9.065, 5.402, 16.671], [4.686, 4.228, 24.37], [1.016, 4.562, 19.062], [1.356, 5.975, 20.561], [9.944, 1.836, 22.365], [2.939, 8.332, 23.949], [6.672, 5.696, 15.496], [6.38, 0.69, 18.765], [2.845, 8.65, 18.783], [8.407, 8.435, 20.154], [8.186, 4.229, 24.371], [8.07, 5.866, 20.649], [9.94, 9.806, 22.562], [0.302, 8.141, 18.367], [7.982, 3.174, 20.137], [6.437, 4.553, 22.557], [3.162, 7.264, 20.319], [8.179, 0.652, 20.688], [4.689, 7.035, 24.316], [2.937, 7.083, 22.362], [9.949, 7.085, 22.363], [2.938, 0.649, 18.935], [8.187, 5.668, 22.844], [1.184, 8.6, 20.639], [2.935, 4.556, 22.56], [8.188, 0.418, 22.849], [4.69, 9.476, 24.374], [8.187, 9.478, 24.374], [1.19, 9.482, 24.379], [2.356, 7.576, 17.066], [1.136, 3.618, 14.785], [2.824, 3.681, 16.406], [1.18, 10.192, 14.171], [1.949, 3.316, 12.932], [7.819, 9.261, 14.877], [4.7, 0.604, 15.819], [9.944, 3.389, 18.629], [3.546, 3.932, 13.969], [6.469, 0.44, 15.456], [5.505, 6.64, 17.035], [3.752, 7.163, 15.71], [0.878, 4.947, 9.645], [2.692, 1.404, 15.656], [0.196, 1.939, 13.194], [6.788, 6.119, 18.375], [6.009, 8.099, 15.952], [4.75, 8.208, 14.277], [4.774, 2.37, 16.705], [4.114, 9.937, 14.327], [1.886, 5.654, 17.511], [9.872, 0.425, 18.767], [8.316, 5.412, 14.827], [6.312, 8.642, 18.757], [4.145, 6.82, 18.281], [1.532, 9.799, 16.811], [9.74, 7.246, 16.941]]}, "notes_on_the_results": {"known_limit": "Where our DFT code holds a lanthanide's 4f shell in the core, it uses pslibrary's PAW files with an added f projector. That projector was set by agreement with VASP, so a repeat in VASP isn't wholly independent. "}, "run_times": ["melt and quench of 2 cells with the learned potential PET-MAD, 64 runs (170 atoms): 2,602 to 6,623 s each on 4 vCPUs (AMD EPYC, Intel Xeon).", "r²SCAN relaxation in our DFT code, 128 runs (170 atoms): 112 to 731 s each on 16 vCPUs (AMD EPYC, Intel Xeon).", "HSE06 single point in our DFT code, 4 runs (170 atoms): 587 to 910 s each on 16 vCPUs (AMD EPYC, Intel Xeon)."]}